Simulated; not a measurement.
{"formula": "V2IrN", "space_group": "R-3m", "property": "orbital make-up of the electronic states", "method": {"name": "r²SCAN, with Löwdin's projections of the states", "program": "our DFT code", "known_error": "In our tests on 61 crystals, our DFT code and VASP agreed within 0.05 eV on a centre and 1 point on a share nine times in ten, but another choice of orbitals often changes a share by 10 to 60% of itself, and typically moves a centre by 0.1 eV, or by 0.3 for an early metal's d and 0.7 for a metal's p."}, "notes": ["Our DFT code projects the states on free atoms' orbitals, made orthogonal by Löwdin's method, and our own script averages over energy, so counts and shares are approximate.", "A shell's centre is the mean energy of the middle 80% of its filled states, over all its element's atoms, and its marks are the means around their 10% and 90% points. Its count includes its share of the bonds, so a formally empty shell has one too.", "What a shell has below the lowest energy that is counted, as in the 2s bands of N, O and F, is left out, so its count can be short.", "Energies are from the Fermi level, and states are counted down to −12 eV. A shell may have gaps between its marks, so its centre is a mean and needn't be a level. Weight in a distant band can pull a mark far out, and the centre too.", "Densities of states are of both spins, and are converged to about 5%, except beside narrow peaks and in dips. Those at the Fermi level are averaged over about 0.1 eV, so beside a steep edge they take in its tail.", "The rest of the states lies in shells that aren't named, such as most elements' outer s, or in no orbital, as between the atoms. Most metals' empty p shells aren't projected on, so their neighbours' counts and shares take in part of that weight.", "These states are calculated without spin–orbit coupling, which would split Ir 5d."], "values": {"filled_shells": {"V 3d": {"electrons_per_atom": 3.7, "centre_eV": -3.01, "lower_mark_eV": -7.1, "upper_mark_eV": -0.5}, "Ir 5d": {"electrons_per_atom": 7.9, "centre_eV": -3.56, "lower_mark_eV": -5.5, "upper_mark_eV": -1.3}, "N 2p": {"electrons_per_atom": 4.1, "centre_eV": -6.96, "lower_mark_eV": -8.3, "upper_mark_eV": -5.2}}, "states_at_the_fermi_level_per_eV_per_atom": 0.51, "mean_states_per_eV_per_atom_in_ranges_from_the_fermi_level": {"−1.5 to 0 eV": 0.61, "−0.3 to 0 eV": 0.46, "0 to 0.3 eV": 0.67, "0 to 1.5 eV": 1.2}, "shares_at_the_fermi_level_percent": {"V 3d": 69, "Ir 5d": 25, "N 2p": 2, "the rest": 3}, "states_at_the_fermi_level_per_eV_per_atom_of_its_element": {"V 3d": 0.7, "Ir 5d": 0.52, "N 2p": 0.043}}, "structure": {"cell": {"a": 2.833, "c": 19.427}, "sites": [["V", "6c", 0, 0, 0.2229], ["Ir", "3a", 0, 0, 0], ["N", "3b", 0, 0, 0.5]], "relaxed_in": "r²SCAN", "starting_structure": "a calculated one from the Alexandria database"}, "ground_state": {"method": "r²SCAN", "program": "our DFT code", "energy_above_hull_meV_per_atom": 64, "magnetic_order": "none"}, "notes_on_the_results": {"notes": ["Within 1.5 eV of the Fermi level the density of states, per eV and atom and averaged over about 0.1 eV, is highest (1.62) at +1.20 eV. Within 1.5 eV of the Fermi level it is lowest (0.39) at −1.45 eV."]}, "run_times": {"this_property": ["Our DFT code, r²SCAN single point with density of states (4 atoms, 14×14×14 k-mesh, 27×27×27 k-mesh for the density of states): 15 s on 16 vCPUs (Intel Xeon)."]}}